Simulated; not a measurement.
{"formula": "Ni8GaB2", "space_group": "C2/m", "property": "orbital make-up of the electronic states", "method": {"name": "r²SCAN, with Löwdin's projections of the states", "program": "our DFT code", "known_error": "In our tests on 61 crystals, our DFT code and VASP agreed within 0.05 eV on a centre and 1 point on a share nine times in ten, but another choice of orbitals often changes a share by 10 to 60% of itself, and typically moves a centre by 0.1 eV, or by 0.3 for an early metal's d and 0.7 for a metal's p."}, "notes": ["Our DFT code projects the states on free atoms' orbitals, made orthogonal by Löwdin's method, and our own script averages over energy, so counts and shares are approximate.", "A shell's centre is the mean energy of the middle 80% of its filled states, over all its element's atoms, and its marks are the means around their 10% and 90% points. Its count includes its share of the bonds, so a formally empty shell has one too.", "Energies are from the Fermi level, and states are counted down to −12 eV, or −17 for Ga 4s, Ga 4p and B 2p. A shell may have gaps between its marks, so its centre is a mean and needn't be a level. Weight in a distant band can pull a mark far out, and the centre too.", "Densities of states are of both spins, and are converged to about 5%, except beside narrow peaks and in dips. Those at the Fermi level are averaged over about 0.1 eV, so beside a steep edge they take in its tail.", "The rest of the states lies in shells that aren't named, such as most elements' outer s, or in no orbital, as between the atoms. Most metals' empty p shells aren't projected on, so their neighbours' counts and shares take in part of that weight."], "values": {"filled_shells": {"Ni 3d": {"electrons_per_atom": 8.8, "centre_eV": -1.98, "lower_mark_eV": -4.1, "upper_mark_eV": -0.5}, "Ga 4s": {"electrons_per_atom": 1.3, "centre_eV": -7.65, "lower_mark_eV": -9.4, "upper_mark_eV": -3.8}, "Ga 4p": {"electrons_per_atom": 2.6, "centre_eV": -3.99, "lower_mark_eV": -7.0, "upper_mark_eV": -1.7}, "B 2p": {"electrons_per_atom": 2.8, "centre_eV": -4.66, "lower_mark_eV": -6.6, "upper_mark_eV": -2.0}}, "states_at_the_fermi_level_per_eV_per_atom": 0.59, "mean_states_per_eV_per_atom_in_ranges_from_the_fermi_level": {"−1.5 to 0 eV": 1.84, "−0.3 to 0 eV": 1.1, "0 to 0.3 eV": 0.52, "0 to 1.5 eV": 0.39}, "shares_at_the_fermi_level_percent": {"Ni 3d": 82, "B 2p": 5, "Ga 4p": 3, "Ga 4s": 1, "the rest": 9}, "states_at_the_fermi_level_per_eV_per_atom_of_its_element": {"Ni 3d": 0.66, "Ga 4s": 0.053, "Ga 4p": 0.21, "B 2p": 0.17}}, "structure": {"cell": {"a": 6.286, "b": 9.26, "c": 3.905, "beta": 105.12}, "sites": [["Ni", "4g", 0, 0.2531, 0], ["Ni", "4i", 0.3946, 0, 0.2018], ["Ni", "8j", 0.2008, 0.1306, 0.5868], ["Ga", "2a", 0, 0, 0], ["B", "4h", 0, 0.3154, 0.5]], "relaxed_in": "r²SCAN", "starting_structure": "a calculated one from the Alexandria database"}, "ground_state": {"method": "r²SCAN", "program": "our DFT code", "energy_above_hull_meV_per_atom": 82, "magnetic_order": "none"}, "notes_on_the_results": {"notes": ["Within 1.5 eV of the Fermi level the density of states, per eV and atom and averaged over about 0.1 eV, is highest (2.41) at −0.75 eV. Within 1.5 eV of the Fermi level it is lowest (0.27) at the upper end of that range."]}, "run_times": {"this_property": ["Our DFT code, r²SCAN single point with density of states (11 atoms, 490 k-points, 2,873-point k-mesh for the density of states): 36 s on 16 vCPUs (AMD EPYC)."]}}